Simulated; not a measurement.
{"formula": "HgHfS2", "space_group": "P3m1", "property": "spin–orbit splittings at the band edges", "method": {"name": "r²SCAN with spin–orbit coupling", "program": "dft", "known_error": "In our tests on 11 semiconductors with no atom heavier than tellurium, r²SCAN's split-off energies were typically 5% under the measured ones (in Carrier and Wei, arXiv:cond-mat/0403409), while its gaps are usually too narrow, and its spin splittings have had only one test against measurement (Sakano et al., arXiv:1205.3005)."}, "notes": ["The bands, and so the gap, were made self-consistent with spin–orbit coupling, with no atom moved.", "The remaining notes are on the crystal's structure and ground state.", "Another structure of this formula, one from Alexandria in space group P2, lies 9 meV per atom below the crystal."], "caution": "The crystal's structure or ground state is in some doubt; see the notes after the results.", "structure": {"cell": {"a": 3.593, "c": 9.106}, "sites": [["Hg", "1a", 0, 0, 0], ["Hf", "1b", "1/3", "2/3", 0.4783], ["S", "1a", 0, 0, 0.6383], ["S", "1c", "2/3", "1/3", 0.3181]], "relaxed_in": "r²SCAN+rVV10", "starting_structure": "a calculated one from the Alexandria database"}, "values": {"r²SCAN_gap_without_the_coupling_eV": 0.21, "r²SCAN_gap_with_the_coupling_eV": 0.21, "valence_top_at": "K", "conduction_bottom_at": "M", "valence_spin_splitting_meV": 1, "conduction_spin_splitting_meV": 0, "conduction_spin_splitting_coefficient_α_eV_Å": 0.08}, "ground_state": {"method": "r²SCAN+rVV10", "program": "dft", "energy_above_hull_meV_per_atom": 58, "magnetic_order": "none"}, "notes_on_the_results": {"notes": ["Without the coupling, neither edge is a threefold level that lies clear of the other bands, so no split-off energy is given.", "Spins at the valence edge: the band's two branches lie within 1 meV of each other. The edge is a valley away from the k-points at which time reversal makes them meet, so it has no linear coefficient. Of such points the band comes nearest to the edge at M, 229 meV lower, near which its branches part by 2αk, with α of 0.09 eV Å along [2 1 0], under 0.05 along [0 1 0], and next to nothing at right angles to both.", "Spins at the conduction edge: the band's two branches lie within 1 meV of each other. Near M they part by 2αk, with a linear coefficient α of 0.08 eV Å roughly along [1 1 −3] and next to nothing across it. The spins keep mostly to one axis, along [0 1 0]. Their component along it makes up 93% of their squared length, with each direction of k weighted by its splitting squared. The points that are equivalent to it, or nearly, have other axes, and over them all the share is 50%. Rashba's pattern makes up 53% of the spins' squared length, with the same weights.", "The remaining notes are on the crystal's structure and ground state.", "The crystal's strongest bonds, judged by their lengths, formed layers before its relaxation, and now form a three-dimensional network.", "In r²SCAN+rVV10, a gap as narrow as this crystal's is often half the real one, or less."]}, "run_times": {"this_property": ["r²SCAN single point, 2 runs (4 atoms): 4 s (144 k-points) and 9 s (432 k-points) on 4 vCPUs (AMD EPYC).", "r²SCAN single point with band energies, 2 runs (4 atoms, 243 k-points): 11 s (bands at 140 k-points) and 12 s (bands at 27 k-points) on 4 vCPUs.", "r²SCAN+SOC single point with band energies (4 atoms, 144 k-points, with a search for the band edges over many further k-points): 6 s on 16 vCPUs (AMD EPYC).", "Together these used 4.0 vCPU-minutes."]}}